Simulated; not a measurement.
{"formula": "RbC8", "space_group": "Fddd", "property": "orbital make-up of the electronic states", "method": {"name": "r²SCAN, with Löwdin's projections of the states", "program": "our DFT code", "known_error": "In our tests on 61 crystals, our DFT code and VASP agreed within 0.05 eV on a centre and 1 point on a share nine times in ten, but another choice of orbitals often changes a share by 10 to 60% of itself, and typically moves a centre by 0.1 eV, or by 0.3 for an early metal's d and 0.7 for a metal's p."}, "notes": ["Our DFT code projects the states on free atoms' orbitals, made orthogonal by Löwdin's method, and our own script averages over energy, so counts and shares are approximate.", "A shell's centre is the mean energy of the middle 80% of its filled states, over all its element's atoms, and its marks are the means around their 10% and 90% points. Its count includes its share of the bonds, so a formally empty shell has one too.", "Energies are from the Fermi level, and states are counted down to −17 eV. A shell may have gaps between its marks, so its centre is a mean and needn't be a level. Weight in a distant band can pull a mark far out, and the centre too.", "Densities of states are of both spins, and are converged to about 5%, except beside narrow peaks and in dips. Those at the Fermi level are averaged over about 0.1 eV, so beside a steep edge they take in its tail.", "The empty d shell of Rb isn't projected on, though those of Ca, Sr and Ba are. So the other atoms' figures take in part of that weight, and can read up to about a fifth higher than they would beside one of those three.", "The rest of the states lies in shells that aren't named, such as most elements' outer s, or in no orbital, as between the atoms. Most metals' empty p shells aren't projected on, so their neighbours' counts and shares take in part of that weight.", "These states are calculated without spin–orbit coupling, which would split Rb 4p."], "structure": {"origin_choice": 2, "cell": {"a": 4.949, "b": 8.572, "c": 22.651}, "sites": [["Rb", "8a", 0.125, 0.125, 0.125], ["C", "32h", 0.1249, 0.2917, 0.5012], ["C", "32h", 0.125, 0.2916, 1]], "relaxed_in": "r²SCAN", "starting_structure": "a calculated one from the Materials Project"}, "values": {"filled_shells": {"Rb 4p": {"electrons_per_atom": 6.0, "centre_eV": -13.62, "lower_mark_eV": -13.8, "upper_mark_eV": -13.4}, "C 2p": {"electrons_per_atom": 2.9, "centre_eV": -7.97, "lower_mark_eV": -13.6, "upper_mark_eV": -3.7}}, "states_at_the_fermi_level_per_eV_per_atom": 0.2, "mean_states_per_eV_per_atom_in_ranges_from_the_fermi_level": {"−1.5 to 0 eV": 0.074, "−0.3 to 0 eV": 0.19, "0 to 0.3 eV": 0.22, "0 to 1.5 eV": 0.21}, "shares_at_the_fermi_level_percent": {"C 2p": 79, "the rest": 21}, "states_at_the_fermi_level_per_eV_per_atom_of_its_element": {"C 2p": 0.17}}, "ground_state": {"method": "r²SCAN", "program": "our DFT code", "energy_above_hull_meV_per_atom": 0, "magnetic_order": "none"}, "notes_on_the_results": {"notes": ["Within 1.5 eV of the Fermi level the density of states, per eV and atom and averaged over about 0.1 eV, is highest (0.22) at +0.30 eV. Unaveraged, it is under 0.002, as in a gap or a very light band, from about −1.81 to −1.31 eV.", "The remaining notes are on the crystal's structure and ground state.", "An estimate puts this formula's other structure higher. It rests on a stored DFT result in VASP's r²SCAN, shifted by a fit to the scale of our DFT code's r²SCAN. Only the shift depends on a structure that a learned potential relaxed."]}, "run_times": {"this_property": ["Our DFT code, r²SCAN single point with density of states (18 atoms, 9×9×9 k-mesh, 16×16×16 k-mesh for the density of states): 88 s on 16 vCPUs (Intel Xeon)."]}}